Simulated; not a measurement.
{"formula": "Ta2NbFe8Al", "space_group": "P3m1", "property": "electric field gradients and quadrupole couplings", "method": {"name": "r²SCAN", "program": "dft", "known_error": "In our tests on 74 crystals, none a known magnet or with a U, 83 quadrupole couplings lay typically 10% from the measured ones, but small ones can be far off, and in four salts with nearly degenerate d orbitals Fe's Mössbauer splittings were mostly 1.6 to 3 times too large."}, "notes": ["The gradients are for atoms at rest. Vzz is the tensor's principal value of largest size. A coupling is the size of eQVzz/h, for the isotope's tabulated quadrupole moment Q (Stone, IAEA, INDC(NDS)-0833, 2021). A site's number counts its element's sites in the structure's order.", "Spin–orbit coupling is left out, which can move the gradients at and beside Ta. In our tests it moved some heavy elements' by next to nothing, and Bi's in Bi₂Se₃ by over half.", "The gradients are those of the magnetic state, whose order, uneven filling of the orbitals or slight distortion can give a site a gradient or an asymmetry that the structure's symmetry forbids. Where it makes a site's atoms differ, the largest is given. An NQR line leaves out the hyperfine field of that order, which would split it.", "The remaining notes are on the crystal's structure and ground state.", "r²SCAN puts the magnetic metals Cr, Fe and Co too low in energy beside many of their compounds, so one that has been made can seem unstable, most of all where that element is among its competing phases.", "r²SCAN can give a metal moments that are too large, or that the real one lacks, and can choose the wrong order."], "caution": "The crystal's structure or ground state is in some doubt; see the notes after the results.", "values": {"sites": {"Ta1": {"Vzz_1e21_V_per_m2": -7.58, "asymmetry": 0.0, "isotope": "181Ta", "quadrupole_coupling_size_MHz": 581, "highest_NQR_line_MHz": 125}, "Ta2": {"Vzz_1e21_V_per_m2": 7.0, "asymmetry": 0.0, "isotope": "181Ta", "quadrupole_coupling_size_MHz": 536, "highest_NQR_line_MHz": 115}, "Nb": {"Vzz_1e21_V_per_m2": 0.06, "asymmetry": 0.0, "isotope": "93Nb", "quadrupole_coupling_size_MHz": 0.432, "highest_NQR_line_MHz": 0.072}, "Fe1": {"Vzz_1e21_V_per_m2": -7.68, "asymmetry": 0.0}, "Fe2": {"Vzz_1e21_V_per_m2": -5.65, "asymmetry": 0.0}, "Fe3": {"Vzz_1e21_V_per_m2": -4.79, "asymmetry": 0.1}, "Fe4": {"Vzz_1e21_V_per_m2": -5.78, "asymmetry": 0.56}, "Al": {"Vzz_1e21_V_per_m2": -0.05, "asymmetry": 0.0, "Vzz_axis": "along c (towards a neighbouring Ta)", "isotope": "27Al", "quadrupole_coupling_size_MHz": 0.193, "highest_NQR_line_MHz": 0.058}}}, "structure": {"cell": {"a": 4.833, "c": 7.856}, "sites": [["Ta", "1a", 0, 0, 0], ["Ta", "1b", "1/3", "2/3", 0.4918], ["Nb", "1a", 0, 0, 0.6168], ["Fe", "1c", "2/3", "1/3", 0.0579], ["Fe", "1c", "2/3", "1/3", 0.5586], ["Fe", "3d", 0.4969, 0.5031, 0.8087], ["Fe", "3d", 0.8349, 0.1651, 0.3061], ["Al", "1b", "1/3", "2/3", 0.1169]], "relaxed_in": "r²SCAN", "starting_structure": "a calculated one, made by putting other elements into a structure from the Materials Project or the Crystallography Open Database and relaxing it with the learned potential PET-OMat"}, "ground_state": {"method": "r²SCAN", "program": "dft", "energy_above_hull_meV_per_atom": 41, "magnetic_order": "ferrimagnetic", "kind_of_order_is_decided_in_this_method": false}, "notes_on_the_results": {"notes": ["By Löwdin's projections, Al's p orbital along the axis of Vzz holds 0.92 electrons, and the two across it 0.92 each on average. These counts move charge from anions to cations, so they compare only between sites with like neighbours, and to about 0.03 electron. In our tests an imbalance of under 0.2 electron followed the gradient poorly.", "At Ta1, Ta2, Nb, Fe1, Fe2, Fe3 and Fe4, a coarser mesh of k-points may change the gradient by up to a quarter, or by 0.04 × 10²¹ V/m² where it is small.", "The remaining notes are on the crystal's structure and ground state.", "The magnetic order is undecided, since the lowest states are too close to rank with confidence."]}, "run_times": {"this_property": ["r²SCAN single point with electric field gradients, 2 runs (12 atoms, spin-polarised): 50 s (700 k-points) and 92 s (1,352 k-points) on 16 vCPUs (AMD EPYC).", "r²SCAN single point (12 atoms, 800 k-points, spin-polarised): 73 s on 16 vCPUs (AMD EPYC).", "Together these used 57 vCPU-minutes."]}}